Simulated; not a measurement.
{"formula": "Nb3VGa2C2", "space_group": "P3m1", "property": "Bader charges", "method": {"name": "r²SCAN, with Bader's analysis of the density", "program": "our DFT code", "known_error": "In our tests on over 100 crystals, our DFT code's and VASP's mean charges of an element differed by 0.01 e in the median, and by about 0.3 e at most, in perchlorates, where our DFT code's match a calculation with all the electrons."}, "notes": ["A Bader charge is not an oxidation state: in a salt it's usually smaller, and in an alloy it also counts how the atoms share the space.", "Our own script averages the atoms' charges, and gives any maximum of the density on a bond between two like atoms of a non-metal or metalloid to those atoms.", "Electrons between the atoms, as in an electride, count as an atom's unless the density has a maximum there."], "caution": "The crystal's structure or ground state is in some doubt; see the notes after the results.", "structure": {"cell": {"a": 3.091, "c": 13.358}, "sites": [["Nb", "1a", 0, 0, 0], ["Nb", "1a", 0, 0, 0.3281], ["Nb", "1b", "1/3", "2/3", 0.5141], ["V", "1b", "1/3", "2/3", 0.8303], ["Ga", "1a", 0, 0, 0.6781], ["Ga", "1b", "1/3", "2/3", 0.1642], ["C", "1c", "2/3", "1/3", 0.4211], ["C", "1c", "2/3", "1/3", 0.9052]], "relaxed_in": "r²SCAN", "starting_structure": "a calculated one from the Open Quantum Materials Database"}, "values": {"mean_charges_e": {"Nb": 1.25, "V": 1.25, "Ga": -0.66, "C": -1.84}, "mean_basin_volumes_Å3": {"Nb": 13.6, "V": 9.8, "Ga": 19.0, "C": 11.0}}, "ground_state": {"method": "r²SCAN", "program": "our DFT code", "energy_above_hull_meV_per_atom": 23, "magnetic_order": "antiferromagnetic", "kind_of_order_is_decided_in_this_method": false}, "notes_on_the_results": {"notes": ["The remaining notes are on the crystal's structure and ground state.", "The magnetic order is undecided, since the lowest states are too close to rank with confidence. Only some starts reach its moments, and DFT often gives such a metal moments that the real one lacks, so this one's may not be real."]}, "run_times": {"this_property": ["Our DFT code, r²SCAN single point with Bader charges (16 atoms, 512 k-points, spin-polarised): 99 s on 16 vCPUs (AMD EPYC)."]}}